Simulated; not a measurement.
{"formula": "ZnAs2O4", "space_group": "P4_2/mbc", "property": "elastic stiffness", "method": {"name": "r²SCAN, from the stresses under strains of about 1% with the atoms relaxed, at 0 K", "program": "dft", "known_error": "In our tests of r²SCAN on semiconductors and insulators without moments, the bulk modulus was typically 6% from the measured one (167 crystals), and the shear modulus 4%, mostly too high (57)."}, "notes": ["The constants are the independent ones, in Voigt's notation, with x along a and y in the plane of a and b.", "The first three moduli are a polycrystal's, as Hill's means of Reuss's and Voigt's bounds, and they give the sound speeds and the Debye temperature. The hydrostatic bulk modulus is a single crystal's, in the limit of zero pressure. The minimum conductivity is Cahill's estimate of what vibrations alone would carry in the same solid fully disordered, at high temperature, and isn't the crystal's.", "An elastically stable crystal can still have unstable vibrations.", "The remaining notes are on the crystal's structure and ground state.", "The gap in r²SCAN is typically 20 to 30% too narrow, by our tests."], "caution": "Some of these results are doubtful; see the notes after them.", "values": {"bulk_modulus_GPa": 58.6, "shear_modulus_GPa": 24.6, "young_modulus_GPa": 64.7, "poisson_ratio": 0.32, "elastically_stable": true, "elastic_constants_GPa": {"C11": 69.8, "C12": 57.3, "C13": 32.6, "C33": 155, "C44": 29.2, "C66": 39.0}, "density_g_per_cm3": 4.64, "hydrostatic_bulk_modulus_GPa": 57.3, "bulk_modulus_bounds_GPa": [57.3, 60.0], "shear_modulus_bounds_GPa": [18.2, 31.0], "universal_anisotropy_index": 3.5, "bulk_over_shear_modulus": 2.38, "young_moduli_along_x_y_z_GPa": [22.5, 22.5, 138], "linear_compressibilities_along_x_y_z_per_TPa": [6.97, 6.97, 3.52], "longitudinal_sound_speed_km_per_s": 4.44, "transverse_sound_speed_km_per_s": 2.3, "mean_sound_speed_km_per_s": 2.58, "debye_temperature_K": 316, "minimum_lattice_thermal_conductivity_W_per_m_K": 0.86}, "measured": ["Measured on ZnAs2O4 (leiteite, P21/c): density 4.62 g/cm³ (single crystal)."], "structure": {"cell": {"a": 8.404, "c": 5.656}, "sites": [["Zn", "4d", 0, 0.5, 0.25], ["As", "8h", 0.1698, 0.1911, 0], ["O", "8g", 0.1871, 0.6871, 0.25], ["O", "8h", 0.137, 0.3955, 0]], "relaxed_in": "r²SCAN", "starting_structure": "a calculated one from the Alexandria database"}, "ground_state": {"method": "r²SCAN", "program": "dft", "energy_above_hull_meV_per_atom": 20, "magnetic_order": "none"}, "notes_on_the_results": {"notes": ["The crystal is so anisotropic that its polycrystal's shear modulus, and what follows from that, is only a rough guide.", "The remaining notes are on the crystal's structure and ground state.", "The crystal lies 20 meV per atom above another structure of this formula, a measured one (COD 9001071) in space group P2_1/c."]}, "run_times": {"this_property": ["r²SCAN relaxation in a fixed cell for the elastic constants, 5 runs (28 atoms, 54 k-points): from 5 s (2 steps) to 36 s (6 steps) on 16 vCPUs, summing to 76 s."]}}